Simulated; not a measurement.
{"formula": "AgBiSBr2", "space_group": "Cmcm", "property": "refractive index and optical absorption", "method": {"name": "r²SCAN+rVV10 by independent particles, moved to HSE06's gap, without excitons, local fields, phonons or spin–orbit coupling", "program": "dft", "known_error": "In our tests on 54 crystals with direct gaps over 1.2 eV, it missed the refractive index measured below the gap by 3% on average, while Abbe numbers were about a quarter too high, and absorption near the edge was often only half the measured."}, "notes": ["If p, d or f levels of Bi form a band edge, spin–orbit coupling mixes them, which can brighten a weak or forbidden transition, though not one that parity forbids, and can shrink the spread between polarisations.", "The onsets share the error of HSE06's gap. In our tests on 56 compounds of Tl, Pb or Bi, HSE06 without spin–orbit coupling missed the measured gap by 0.5 eV on average, and was usually too wide.", "Coordinates of k are in the reciprocal axes of the conventional cell.", "The remaining notes are on the crystal's structure and ground state.", "The ground state's two gaps alone don't show whether spin–orbit coupling has inverted the bands.", "r²SCAN+rVV10 puts Cu's and Ag's filled d levels too high, so such a compound's gap is typically 1 to 2 eV too narrow, and can close.", "With spin–orbit coupling a gap in r²SCAN+rVV10 is usually too narrow, unless the bands are inverted, so it needn't be nearer the real one than the gap without."], "caution": "Some of these results are doubtful; see the notes after them.", "values": {"refractive_index_at_long_wavelengths": 2.73, "electronic_permittivity": 7.44, "refractive_index_at_589_nm": 3.06, "refractive_index_at_589_nm_by_polarisation": {"along a": 3.13, "along b": 2.96, "along c": 3.1}, "birefringence_at_long_wavelengths": 0.117, "birefringence_at_589_nm": 0.163, "abbe_number": null, "onset_of_direct_absorption_at_1_per_μm_eV": 1.99, "onset_above_band_gap_eV": 0.63, "onset_of_direct_absorption_at_10_per_μm_eV": 2.76, "direct_absorption_at_589_nm_per_μm": 1.6, "efficiency_of_an_ideal_solar_cell_0.5_μm_thick_by_direct_absorption_percent": 18.3}, "structure": {"cell": {"a": 4.048, "b": 13.956, "c": 9.139}, "sites": [["Ag", "4a", 0, 0, 0], ["Bi", "4c", 0, 0.2979, 0.25], ["S", "4c", 0, 0.923, 0.25], ["Br", "8f", 0, 0.3492, 0.5641]], "relaxed_in": "r²SCAN+rVV10", "starting_structure": "a calculated one, made by putting other elements into a structure from the Materials Project or the Crystallography Open Database and relaxing it with the learned potential PET-OMat"}, "ground_state": {"method": "r²SCAN+rVV10", "program": "dft", "energy_above_hull_meV_per_atom": 0, "magnetic_order": "none"}, "notes_on_the_results": {"notes": ["Every transition is moved up by 0.58 eV, which makes the least direct gap 1.35 eV, as in HSE06. That is also its band gap.", "The transition across r²SCAN+rVV10's least direct gap, at the zone-boundary point k = (0, 1, 0), is forbidden or nearly so: its Kane energy 2|p|²/m is under 0.01 eV. The first transition at that point whose mean Kane energy is 1 eV or more lies 1.77 eV higher.", "Direct absorption that is under 1 per μm, but can still matter in a thick piece, begins at the least direct gap of 1.35 eV.", "Some polarisation reaches 1 per μm at 1.78 eV, and at 2.37 eV all of them do, a spread of 0.60 eV. By axis, it is first reached at 2.37 eV along a, 1.98 eV along b and 1.78 eV along c.", "Up to 8 eV, the mean ε₂, smoothed by 0.1 eV, has a peak of 13 at 4.5 eV.", "Light of 589 nm lies above the direct gap, so the index there is the real part of a complex one, which we haven't tested and which can change fast with the wavelength. The mean index rises by 0.3462 from 656 to 486 nm, for an Abbe number of 6.0, which doesn't count, since the crystal absorbs at or near those wavelengths.", "Sunlight (AM1.5G) offers 34.6 mA/cm² above the band gap of 1.35 eV, of which a film 500 nm thick on a mirror, with no reflection at its front, absorbs 19.1. With only the radiative loss of a perfect absorber with that gap, a film's efficiency would be 18.3%.", "Spin–orbit coupling, which is left out, narrows the least direct gap by 0.35 eV, and may move the onsets by as much. The absorption at 589 nm could then be much stronger. A solar cell's efficiency could be far from this one."]}, "run_times": {"this_property": ["HSE06 single point with band energies (10 atoms, 81 k-points, bands at 4 k-points): 18 s on 16 vCPUs (AMD EPYC).", "r²SCAN+rVV10 single point with independent-particle optics (10 atoms, 120 k-points, 60-point k-mesh for the optics, 102 bands, k·p interpolation between the k-points): 46 s on 4 vCPUs (Intel Xeon).", "r²SCAN+rVV10 single point with independent-particle optics (10 atoms, 120 k-points, 1 k-point for the optics, 16 empty bands): 33 s on 4 vCPUs (Intel Xeon).", "Together these used 10 vCPU-minutes."]}}